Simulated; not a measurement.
{"material": "amorphous Si₆₃N₂₆H₁₁ at 2.630 g/cm³", "family": "covalent amorphous films", "design": {"base": "Si", "second": "N", "second_percent": 26, "third": "H", "third_percent": 11, "fourth": null, "fourth_percent": 0, "packing": 104}, "nominal_atomic_percent": {"H": 11.0, "N": 26.0, "Si": 63.0}, "method": "One cell of this glass, which learned potentials quenched from the melt and DFT then relaxed. One cell's values scatter about the glass's. Springs hindered gas molecules from forming while it was hot, and where there is Si they also hinder any O from bonding to C or H. The density is an input. So fast a quench leaves far more dangling bonds than a real film has, and the composition may really crystallise or unmix. VASP then calculated the cells in r²SCAN+rVV10 at one k-point, without spin. A cell counts as relaxed if no force is over 0.15 eV/Å. A learned potential proposes how the ions follow a strain or a field, and directions in which it slides are pinned. That can leave one cell's modulus a fifth too high. The moduli are Voigt's averages, an upper bound. Neighbours are counted within 0.4 Å of the sum of their covalent radii but not across four-membered rings, and their means are over the atoms other than hydrogen. The mean bond length averages each kind of bond's median, and leaves out bonds to hydrogen. The formation energy is from the elements' crystals and molecules, whose runs had their own cutoff and k-meshes, with no correction. The electrons' responses are plain r²SCAN's. The spectrum is of independent electrons on a finer mesh, with the empty bands raised by HSE06's shift. The index is at 633 nm, from ε∞ in a finite field, with that spectrum's dispersion. A defect's absorption can pull a cell's index below √ε∞.", "check_against_measurements": {"summary": "Against measurements on deposited films, at their measured densities, this method's mean error, and its root-mean-square error in a change, were: Young's modulus 15% high and 31% (9 cases, and 4 with no value); index 31% high and 76% (10 cases, and 7 with no value); dielectric constant κ 4% low and 23% (13 cases, and 1 with no value). Over amorphous materials of all sorts, they were 1% high and 2% for 50 bond lengths, and 1% high and 13% for 53 coordination numbers. The index did no better than predicting no change. No formation energy or thermal conductivity was compared.", "properties": {"Young's modulus": {"bar": "missed, with an error in a change of 31%, against a bar of 22% and 143% for predicting no change", "least_change_taken_as_resolved": "37%"}, "dielectric constant κ": {"bar": "missed, with an error in a change of 23%, against a bar of 15% and 40% for predicting no change", "least_change_taken_as_resolved": "27%"}, "mean bond length": {"bar": "missed, with an error in a change of 2.7% among films, against a bar of 2% and 22% for predicting no change", "least_change_taken_as_resolved": "4%"}, "mean coordination number": {"bar": "missed, with an error in a change of 13% (15% among films), against a bar of 10% and 69% for predicting no change", "least_change_taken_as_resolved": "17%"}}, "failed": {"refractive index": "an error in a change of 76%, against a bar of 3.5% and 18% for predicting no change"}}, "atoms_in_the_cell": {"H": 12, "N": 28, "Si": 68}, "density_g_per_cm3": 2.63, "youngs_modulus_gpa": 131.813, "mean_coordination": 3.708, "mean_bond_length_angstrom": 2.046, "formation_energy_ev_per_atom": -0.28, "pressure_gpa": 4.081, "bulk_modulus_gpa": 103.109, "shear_modulus_gpa": 51.212, "failures": [], "structure_from_the_learned_potential": {"cubic_cell_side_angstrom": 11.347, "positions_angstrom": {"H": [[9.114, 8.711, 5.302], [10.536, 10.696, 4.365], [0.015, 8.411, 4.947], [4.503, 1.111, 2.595], [0.202, 6.997, 6.438], [7.046, 5.908, 6.456], [6.598, 8.036, 5.513], [4.014, 10.591, 8.297], [10.13, 6.383, 8.374], [7.615, 10.15, 6.363], [4.17, 1.364, 7.382], [7.824, 6.586, 8.61]], "N": [[9.145, 3.943, 3.78], [5.132, 3.465, 5.705], [7.238, 9.404, 3.65], [5.833, 5.485, 3.518], [4.5, 8.135, 3.283], [6.728, 2.845, 3.473], [6.633, 7.447, 1.792], [7.829, 3.064, 6.129], [7.998, 5.136, 1.499], [9.693, 5.149, 6.187], [1.371, 11.141, 5.711], [8.433, 0.914, 4.337], [8.647, 2.313, 1.619], [1.585, 8.061, 2.972], [3.006, 10.495, 3.293], [1.811, 1.275, 3.424], [9.925, 8.638, 2.855], [3.213, 5.859, 2.638], [1.218, 3.943, 3.139], [10.965, 1.901, 4.811], [8.289, 6.649, 3.971], [2.106, 2.966, 5.54], [3.983, 0.98, 5.131], [10.57, 4.344, 1.337], [3.961, 3.395, 3.522], [8.893, 10.876, 1.06], [10.928, 6.131, 3.68], [5.503, 10.157, 1.595]], "Si": [[3.923, 6.564, 5.973], [10.099, 0.679, 3.888], [2.006, 6.872, 9.428], [0.069, 8.259, 9.442], [6.121, 7.066, 6.522], [11.177, 1.039, 9.291], [8.105, 9.341, 9.343], [8.138, 2.666, 4.477], [5.058, 8.388, 10.373], [1.898, 11.252, 8.845], [8.598, 8.369, 3.966], [7.397, 5.172, 8.865], [4.406, 6.453, 3.686], [9.771, 0.981, 1.604], [4.806, 9.996, 7.177], [0.169, 0.985, 6.22], [10.408, 4.571, 10.941], [7.232, 6.119, 2.716], [2.186, 0.185, 2.141], [4.889, 4.841, 11.1], [5.662, 10.45, 11.234], [10.126, 11.222, 7.642], [2.974, 8.883, 3.729], [11.325, 7.845, 3.598], [0.227, 1.151, 0.167], [1.661, 9.632, 10.508], [8.306, 5.791, 11.141], [5.481, 0.371, 5.767], [4.684, 1.123, 10.339], [3.25, 5.574, 7.89], [3.715, 2.673, 5.079], [7.078, 11.109, 4.164], [9.09, 3.915, 2.049], [2.614, 1.485, 0.242], [9.513, 5.489, 4.486], [5.103, 4.471, 8.841], [3.303, 1.762, 8.524], [6.454, 1.154, 8.528], [2.03, 6.813, 1.827], [9.887, 2.992, 9.166], [9.859, 9.405, 1.301], [1.402, 9.896, 6.96], [1.183, 4.547, 8.119], [1.55, 2.561, 7.169], [1.235, 4.909, 10.378], [6.066, 2.869, 11.172], [5.522, 3.892, 4.013], [10.663, 8.994, 7.392], [0.301, 5.185, 2.398], [8.759, 4.054, 7.22], [2.86, 3.801, 0.305], [2.978, 7.879, 11.235], [5.732, 0.322, 2.408], [10.893, 5.912, 7.188], [9.462, 7.968, 10.755], [1.065, 2.612, 4.164], [5.936, 8.82, 2.577], [2.568, 0.211, 4.563], [6.248, 2.484, 6.635], [6.926, 2.165, 1.84], [7.91, 10.912, 7.62], [7.918, 11.093, 10.949], [3.151, 8.717, 6.053], [6.208, 6.825, 0.202], [6.109, 8.481, 8.351], [2.828, 4.193, 2.554], [0.596, 10.36, 1.007], [7.951, 1.962, 10.055]]}}, "structure_relaxed_by_dft": {"cubic_cell_side_angstrom": 11.347, "positions_angstrom": {"H": [[9.104, 8.668, 5.329], [10.531, 10.654, 4.38], [0.009, 8.417, 5.031], [4.521, 1.093, 2.503], [0.186, 6.938, 6.426], [6.976, 5.856, 6.394], [6.528, 8.036, 5.44], [4.042, 10.62, 8.316], [10.057, 6.444, 8.416], [7.66, 10.276, 6.338], [4.321, 1.463, 7.362], [7.365, 6.419, 8.645]], "N": [[9.15, 3.938, 3.797], [5.128, 3.452, 5.708], [7.248, 9.388, 3.63], [5.829, 5.474, 3.524], [4.507, 8.131, 3.275], [6.735, 2.816, 3.496], [6.619, 7.422, 1.776], [7.835, 3.01, 6.122], [7.979, 5.106, 1.495], [9.637, 5.147, 6.225], [1.333, 11.142, 5.69], [8.432, 0.879, 4.334], [8.671, 2.306, 1.655], [1.609, 8.04, 3.053], [3.004, 10.494, 3.294], [1.817, 1.284, 3.411], [9.955, 8.628, 2.873], [3.232, 5.844, 2.559], [1.22, 3.957, 3.113], [10.96, 1.891, 4.8], [8.291, 6.633, 3.953], [2.102, 3.01, 5.495], [3.956, 0.977, 5.136], [10.555, 4.41, 1.351], [3.976, 3.392, 3.498], [8.908, 10.843, 1.088], [10.934, 6.134, 3.736], [5.536, 10.142, 1.558]], "Si": [[3.888, 6.576, 5.939], [10.096, 0.636, 3.904], [1.986, 6.903, 9.472], [0.15, 8.414, 9.489], [6.093, 7.045, 6.452], [11.287, 1.134, 9.318], [8.158, 9.256, 9.229], [8.163, 2.629, 4.476], [5.073, 8.359, 10.341], [2.052, 0.034, 8.771], [8.603, 8.354, 3.971], [7.208, 4.938, 8.865], [4.391, 6.438, 3.656], [9.784, 0.965, 1.619], [4.848, 10.01, 7.197], [0.178, 1.02, 6.23], [10.413, 4.61, 10.959], [7.225, 6.098, 2.71], [2.189, 0.176, 2.147], [4.867, 4.79, 11.086], [5.724, 10.398, 11.195], [10.153, 11.301, 7.724], [3.001, 8.89, 3.762], [11.341, 7.851, 3.673], [0.231, 1.186, 0.204], [1.807, 9.827, 10.524], [8.244, 5.733, 11.123], [5.467, 0.35, 5.744], [4.777, 1.063, 10.354], [3.119, 5.625, 7.842], [3.708, 2.675, 5.057], [7.054, 11.087, 4.174], [9.091, 3.915, 2.069], [2.665, 1.414, 0.236], [9.501, 5.479, 4.514], [4.814, 4.345, 8.83], [3.472, 2.007, 8.449], [6.502, 1.246, 8.557], [2.034, 6.855, 1.832], [9.882, 3.009, 9.187], [9.887, 9.368, 1.3], [1.395, 9.924, 6.959], [1.094, 4.528, 8.112], [1.599, 2.588, 7.125], [1.248, 4.91, 10.38], [6.079, 2.851, 11.269], [5.532, 3.875, 4.021], [10.626, 9.077, 7.478], [0.294, 5.225, 2.428], [8.702, 4.03, 7.233], [2.849, 3.746, 0.272], [2.978, 7.979, 11.239], [5.762, 0.302, 2.385], [10.818, 5.935, 7.235], [9.486, 7.947, 10.729], [1.054, 2.62, 4.136], [5.946, 8.807, 2.559], [2.549, 0.209, 4.566], [6.247, 2.407, 6.58], [6.947, 2.149, 1.879], [7.924, 10.967, 7.648], [7.992, 11.043, 10.937], [3.178, 8.752, 6.096], [6.206, 6.81, 0.181], [6.122, 8.412, 8.307], [2.838, 4.168, 2.514], [0.591, 10.392, 0.987], [7.978, 1.951, 10.14]]}}, "run_times": ["melt and quenches on learned NEPs in LAMMPS, and an anneal on PET-MAD-S 1.6, 6 runs (108 atoms): 5,626 to 7,739 s each on 4 vCPUs (AMD EPYC).", "r²SCAN+rVV10 relaxation in VASP, 6 runs (108 atoms): 487 to 1,054 s each on 16 vCPUs (AMD EPYC).", "r²SCAN response to a field in VASP, with no result: 7,398 s on 16 vCPUs (AMD EPYC).", "r²SCAN+rVV10 elastic constants in VASP, 6 runs (108 atoms): 558 to 1,453 s each on 16 vCPUs (AMD EPYC, Intel Xeon).", "HSE06 levels in VASP, 4 runs (108 atoms): 121 to 207 s each on 16 vCPUs (AMD EPYC).", "r²SCAN optical spectrum in VASP, 4 runs (108 atoms): 276 to 658 s each on 16 vCPUs (AMD EPYC).", "r²SCAN response to a field in VASP, 3 runs (108 atoms): 1,496 to 2,728 s each on 16 vCPUs (AMD EPYC).", "r²SCAN response to a field in VASP (again, by damped steps, as the Born charges had missed their sum rule) (108 atoms): 5,696 s on 16 vCPUs (AMD EPYC).", "r²SCAN+rVV10 force constants in VASP, 3 runs (108 atoms): 530 to 591 s each on 16 vCPUs (AMD EPYC)."]}